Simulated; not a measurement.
{"formula": "LiZn4As3", "space_group": "R-3m", "property": "orbital make-up of the electronic states", "method": {"name": "r²SCAN, with Löwdin's projections of the states", "program": "our DFT code", "known_error": "In our tests on 61 crystals, our DFT code and VASP agreed within 0.05 eV on a centre and 1 point on a share nine times in ten, but another choice of orbitals often changes a share by 10 to 60% of itself, and typically moves a centre by 0.1 eV, or by 0.3 for an early metal's d and 0.7 for a metal's p."}, "notes": ["Our DFT code projects the states on free atoms' orbitals, made orthogonal by Löwdin's method, and our own script averages over energy, so counts and shares are approximate.", "A shell's centre is the mean energy of the middle 80% of its filled states, over all its element's atoms, and its marks are the means around their 10% and 90% points. Its count includes its share of the bonds, so a formally empty shell has one too.", "In our tests against measurement (in arXiv:1505.05245 and arXiv:2007.11150), r²SCAN put the d states of Zn and Cd 1.6 to 3.2 eV too high.", "Energies are from the valence-band top, and states are counted down to −17 eV. A shell may have gaps between its marks, so its centre is a mean and needn't be a level. Weight in a distant band can pull a mark far out, and the centre too.", "The shares of the highest filled and the lowest empty state are means over any states that are degenerate with them. Those within 0.3 eV can differ, since a flatter band nearby can outweigh that state."], "caution": "Some of these results are doubtful; see the notes after them.", "values": {"filled_shells": {"Zn 3d": {"electrons_per_atom": 10.0, "centre_eV": -7.61, "lower_mark_eV": -7.9, "upper_mark_eV": -7.2}, "As 4s": {"electrons_per_atom": 1.8, "centre_eV": -11.22, "lower_mark_eV": -12.3, "upper_mark_eV": -5.6}, "As 4p": {"electrons_per_atom": 4.7, "centre_eV": -3.08, "lower_mark_eV": -6.3, "upper_mark_eV": -1.0}}, "shares_within_0.3_eV_of_the_valence_band_top_percent": {"As 4p": 91, "Zn 3d": 5, "the rest": 4}, "shares_within_0.3_eV_of_the_conduction_band_bottom_percent": {"As 4p": 22, "As 4s": 3, "Zn 3d": 1, "the rest": 74}, "shares_of_the_highest_filled_state_percent": {"As 4p": 92, "Zn 3d": 6, "the rest": 3}, "shares_of_the_lowest_empty_state_percent": {"As 4p": 21, "As 4s": 3, "Zn 3d": 1, "the rest": 75}}, "structure": {"cell": {"a": 4.112, "c": 31.199}, "sites": [["Li", "3a", 0, 0, 0], ["Zn", "6c", 0, 0, 0.2012], ["Zn", "6c", 0, 0, 0.4036], ["As", "3b", 0, 0, 0.5], ["As", "6c", 0, 0, 0.2797]], "relaxed_in": "r²SCAN", "starting_structure": "a calculated one, made by putting other elements into a structure from the Materials Project or the Crystallography Open Database and relaxing it with the learned potential PET-OMat"}, "ground_state": {"method": "r²SCAN", "program": "our DFT code", "energy_above_hull_meV_per_atom": 29, "magnetic_order": "none"}, "notes_on_the_results": {"notes": ["The rest of the states lies in shells that aren't named, such as most elements' outer s, or in no orbital, as between the atoms. At the conduction-band bottom it is so large that the named shells are a poor description. Most metals' empty p shells aren't projected on, so their neighbours' counts and shares take in part of that weight.", "The remaining notes are on the crystal's structure and ground state.", "In r²SCAN, a gap as narrow as this crystal's is often half the real one, or less."]}, "run_times": {"this_property": ["Our DFT code, r²SCAN single point with density of states (8 atoms, 8×8×8 k-mesh, 16×16×16 k-mesh for the density of states): 33 s on 16 vCPUs (Intel Xeon)."]}}